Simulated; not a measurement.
{"material": "amorphous Zr₆₈P₁₈Cu₁₄", "family": "amorphous metals", "design": {"base": "Zr", "second": "Cu", "second_percent": 14, "third": "P", "third_percent": 18, "fourth": null, "fourth_percent": 0}, "nominal_atomic_percent": {"Cu": 14.0, "P": 18.0, "Zr": 68.0}, "method": "The learned potential PET-MAD-S 1.6 cooled 6 melts of about 100 atoms (starting temperature 2300 to 2600 K) at 25 to 29 K/ps, with its pressure corrected to DFT's, to 45% of their starting temperature, and then to 300 K in a few ps. r²SCAN then relaxed each glass's atoms and volume at 0 K. So fast a quench leaves more disorder than a real glass has, and the composition may really crystallise or unmix. VASP then calculated the cells in r²SCAN at one k-point, without spin. A cell counts as relaxed if no force is over 0.15 eV/Å. A learned potential proposes how the ions follow a strain, and directions in which it slides are pinned. That can leave one cell's modulus a fifth too high. The moduli are Voigt's averages, an upper bound. Neighbours are counted within the mean of their solid-angle shells (but within 0.4 Å of the sum of their covalent radii for a pair of B or P with B, Si, P or Ge), and their means are over the atoms. The mean bond length averages each kind of bond's median. In the list of neighbours alone, the pairs of Zr with any metal are instead counted up to the first minimum in each pair's radial distribution function, pooled over our metallic glasses: 3.82 Å for Cu–Zr and 4.18 Å for Zr–Zr. Those minima are broad, and cutoffs that were 0.1 Å shorter would lower the count around Zr by 2%. The longest of those pairs needn't touch. The solid-angle shells leave out a large atom's furthest neighbours, so the mean coordination number is under this list's average of 12.9, and the mean bond length is shorter than it would be over this list's pairs. Counts up to those minima weren't in the check against measurements. The formation energy is from the elements' crystals and molecules, whose runs had their own cutoff and k-meshes, with no correction.", "check_against_measurements": {"summary": "Against measurements on amorphous metals, this method's mean error, and its root-mean-square error in a change, were: density 3% high and 9% (31 cases); Young's modulus 9% low and 17% (58 cases, and 2 with no value). Over amorphous materials of all sorts, they were 1% high and 2% for 50 bond lengths, and 1% high and 13% for 53 coordination numbers. No formation energy or thermal conductivity was compared. Magnetisations were compared almost only for alloys rich in Fe, Co and Ni. The spins start parallel, so a dilute alloy can keep a moment here and really be no ferromagnet, as Co₄₅Y₅₅ did, with 0.12 T.", "properties": {"density": {"bar": "missed, with an error in a change of 9%, against a bar of 5.5% and 80% for predicting no change", "least_change_taken_as_resolved": "10%"}, "Young's modulus": {"bar": "missed, with an error in a change of 17% (20% among films), against a bar of 11% and 81% for predicting no change", "least_change_taken_as_resolved": "22%"}}}, "density_g_per_cm3": {"mean": 6.479, "standard_error": 0.01, "cells": 6}, "youngs_modulus_gpa": null, "mean_coordination": {"mean": 11.823, "standard_error": 0.048, "cells": 6}, "mean_bond_length_angstrom": {"mean": 3.029, "standard_error": 0.005, "cells": 6}, "formation_energy_ev_per_atom": {"mean": -0.524, "standard_error": 0.001, "cells": 6}, "reuss_lower_bound_on_youngs_modulus_gpa": null, "neighbours": {"Cu": {"Cu": {"number": 1.405, "median_distance_angstrom": 2.526}, "P": {"number": 0.69, "median_distance_angstrom": 2.614}, "Zr": {"number": 8.5, "median_distance_angstrom": 2.87}}, "P": {"Cu": {"number": 0.537, "median_distance_angstrom": 2.614}, "Zr": {"number": 8.093, "median_distance_angstrom": 2.727}}, "Zr": {"Cu": {"number": 1.75, "median_distance_angstrom": 2.87}, "P": {"number": 2.142, "median_distance_angstrom": 2.727}, "Zr": {"number": 10.642, "median_distance_angstrom": 3.308}}}, "notes_on_the_results": {"why_null": "Values of youngs_modulus_gpa and reuss_lower_bound_on_youngs_modulus_gpa that aren't known to be sound are left out."}, "run_times": ["melt and quench on the learned potential PET-MAD-S 1.6 (with VASP's single points, to correct its pressure), 6 runs (100 atoms): 6,667 to 8,417 s each on 4 vCPUs (AMD EPYC).", "r²SCAN relaxation in VASP, 6 runs (100 atoms): 1,605 to 2,930 s each on 16 vCPUs (AMD EPYC, Intel Xeon).", "r²SCAN elastic constants in VASP, 6 runs (100 atoms): 1,894 to 3,419 s each on 16 vCPUs (AMD EPYC, Intel Xeon)."]}